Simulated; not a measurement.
{"formula": "ZnTe", "space_group": "P6_3mc", "property": "surface energy and band edges", "of": {"face": "(1 0 -1 0)", "termination": "ZnTe, with ZnTe at 1.24 Å beneath it as cut"}, "method": {"name": "r²SCAN+rVV10 on a slab, with HSE06 for the band edges that are marked so", "program": "dft", "known_error": "In our tests on ten faces, ionisation energies were on average 0.4 eV off in HSE06 and 0.8 in r²SCAN, and up to 1.1 and 1.7 too low (MgO), and seven faces' affinities 0.3 and 0.4 eV off on average, and up to 0.9 and 1.2; the surface energy is untested."}, "notes": ["The cut breaks 6.6 Zn–Te (2.63 Å) bonds per nm², for the two new faces together.", "The slab is bare and stoichiometric. A learned potential (PET-OMat) chose its cut and starting positions, from which r²SCAN+rVV10 relaxed it, with its middle held. A reconstruction may have been missed.", "The remaining notes are on the crystal's structure and ground state.", "A real form can lie above another if it is made at high pressure or temperature. DFT can also misrank two forms, as r²SCAN puts rutile above anatase, and hcp Co above bcc.", "The gap in r²SCAN+rVV10 is typically 20 to 30% too narrow, by our tests.", "With spin–orbit coupling a gap in r²SCAN+rVV10 is usually too narrow, so it needn't be nearer the real one than the gap without."], "values": {"surface_energy_J_per_m2": 0.4, "ionisation_energy_eV": 5.35, "electron_affinity_eV": 3.47, "ionisation_energy_hse06_eV": 5.61, "electron_affinity_hse06_eV": 3.26, "gap_at_face_eV": 1.88, "tensile_surface_stress_averaged_over_directions_N_per_m": 0.2, "outer_atoms_move_out_from_slab_middle_A": {"Zn": -0.63, "Te": 0.21}}, "measured": ["Measured on ZnTe (zincblende, F-43m): electron affinity 3.53 eV (300 K).", "Measured on ZnTe (zincblende, F-43m): electron affinity 3.53 eV.", "Measured on ZnTe (F-43m): electron affinity 3.5 eV (300 K).", "Measured on ZnTe (phase not stated): ionisation energy 5.76 eV (photothreshold).", "Measured on ZnTe (cubic): ionisation energy 5.76 eV (298 K, photoelectric threshold).", "Measured on ZnTe (F-43m): surface energy 0.56 J/m² ((110) face, fracture energy, fracture experiments)."], "structure": {"cell": {"a": 4.288, "c": 7.065}, "sites": [["Zn", "2b", "1/3", "2/3", 0], ["Te", "2b", "1/3", "2/3", 0.3732]], "relaxed_in": "r²SCAN+rVV10", "starting_structure": "a measured one from the Crystallography Open Database", "slab": {"atoms": 24, "thickness_A": 22.3, "surface_cell": {"a": 4.29, "b": 7.07, "gamma": 90.0}}}, "ground_state": {"method": "r²SCAN+rVV10", "program": "dft", "energy_above_hull_meV_per_atom": 6, "magnetic_order": "none"}, "notes_on_the_results": {"notes": ["The values leave out spin–orbit coupling, which takes the crystal's gap from 1.88 to 1.60 eV, and can move both band edges.", "The remaining notes are on the crystal's structure and ground state.", "The crystal lies 6 meV per atom above another structure of this formula, a measured one (COD 1540181) in space group F-43m."]}, "run_times": {"this_property": ["The learned potential PET-OMat, first guess at the structure, which DFT may not use (4 atoms): 10 s on 4 vCPUs (AMD EPYC).", "The learned potential PET-OMat, screening and relaxations of candidate slabs, 3 runs (at most 128 atoms): from 19 s (1 face) to 98 s (12 faces) on 16 vCPUs, summing to 2.9 min.", "r²SCAN+rVV10 relaxation in a fixed cell, 6 runs (cell with vacuum): from 15 s (16 atoms, 12 k-points, 5 steps) to 39 s (48 atoms, 6 k-points, 4 steps) on 16 vCPUs (AMD EPYC), summing to 2.6 min.", "r²SCAN+rVV10 single point, 9 runs: from 7 s (4 atoms, 108 k-points) to 52 s (28 atoms, 9 k-points, cell with vacuum) on 4 vCPUs (AMD EPYC), summing to 3.7 min.", "r²SCAN+rVV10 single point, 3 runs (cell with vacuum): from 17 s (32 atoms, 6 k-points) to 33 s (48 atoms, 6 k-points) on 16 vCPUs (AMD EPYC), summing to 72 s.", "r²SCAN+rVV10 single point with band energies, 3 runs (cell with vacuum): from 42 s (24 atoms, 15 k-points, bands at 26 k-points) to 88 s (48 atoms, 6 k-points, bands at 14 k-points) on 16 vCPUs (AMD EPYC), summing to 3.0 min.", "r²SCAN+rVV10 single point with band energies, 2 runs (4 atoms, bands at 1 k-point): 6 s (75 k-points) and 7 s (108 k-points) on 4 vCPUs (AMD EPYC).", "HSE06 single point with band energies (4 atoms, 108 k-points, bands at 2 k-points): 11 s on 16 vCPUs (AMD EPYC).", "HSE06 single point, 3 runs (cell with vacuum): from 1.7 min (16 atoms, 6 k-points) to 60 min (32 atoms, 4 k-points) on 16 vCPUs (AMD EPYC), summing to 72 min.", "Together these used 22 vCPU-hours.", "These runs were for 3 cuts of its faces together."]}}